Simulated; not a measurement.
{"formula": "Rb2KGaF6", "space_group": "Fm-3m", "property": "lattice thermal conductivity", "of": {"temperature_K": 300}, "method": {"name": "harmonic phonons by finite displacements in r²SCAN", "program": "Our DFT code for the forces and phonopy 4.13 for the interpolation, with our own scripts for the force constants and sums", "known_error": "In our tests of r²SCAN, 11 of 136 crystals with a measured structure had an imaginary mode, and in 7 crystals whose lowest mode was at 20i to 73i cm⁻¹, VASP's lay within 9 cm⁻¹ of it."}, "notes": ["The remaining notes are on the crystal's structure and ground state.", "The gap of a halide in r²SCAN is typically 25 to 35% too narrow, by our tests."], "caution": "Some of these results are doubtful; see the notes after them.", "structure": {"cell": {"a": 8.79}, "sites": [["Rb", "8c", 0.25, 0.25, 0.25], ["K", "4a", 0, 0, 0], ["Ga", "4b", 0.5, 0.5, 0.5], ["F", "24e", 0.2843, 0, 0]], "relaxed_in": "r²SCAN", "starting_structure": "a calculated one from the Materials Project"}, "values": {"conductivity_W_per_m_K": null}, "ground_state": {"method": "r²SCAN", "program": "our DFT code", "energy_above_hull_meV_per_atom": 0, "magnetic_order": "none"}, "notes_on_the_results": {"notes": ["No conductivity was calculated, since the Boltzmann equation needs every phonon to be real.", "There are imaginary modes at 6 of the 8 wavevectors that were calculated. The lowest calculated mode is 40i cm⁻¹ at Γ. It has 100% of its kinetic energy on F. F moves furthest. So the crystal would distort at 0 K, unless zero-point motion prevents it. Heat can make such a structure stable, which harmonic phonons can't show."]}, "run_times": {"this_property": ["Our DFT code, r²SCAN single point, 13 runs: from 8 s (10 atoms, 4×4×4 k-mesh) to 26 s (20 atoms, 32 k-points) on 4 vCPUs (AMD EPYC), summing to 4.1 min.", "Our DFT code, r²SCAN single point, 25 runs (40 atoms, 16 k-points): 11 to 18 s each on 16 vCPUs (AMD EPYC), summing to 6.3 min.", "Our DFT code, r²SCAN DFPT permittivity and Born charges with their ground state (10 atoms, 4×4×4 k-mesh, further k-points of its own for the field's response): 10 s on 4 vCPUs (AMD EPYC).", "phonopy, phonon spectrum and thermal properties from given force constants (10 atoms): 3 s on 4 vCPUs (AMD EPYC).", "phonopy, phonon density of states from given force constants (10 atoms): 3 s on 4 vCPUs (AMD EPYC).", "Together these used 2.0 vCPU-hours."]}}